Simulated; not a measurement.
{"material": "amorphous Al₀.₈Pr₀.₂O₁.₅ on Si", "family": "amorphous insulators on silicon, germanium and other cubic channels", "design": {"channel": "Si", "host": "Al", "guest": "Pr", "share": 0.2, "nitrogen": 0}, "what": "one periodic stack of amorphous Al₀.₈Pr₀.₂O₁.₅ and Si(001), with two interfaces", "formula": "Al40Pr10O91Si88", "method": "A stack is periodic, with two abrupt interfaces on Si(001), and has no native oxide, interlayer, hydrogen or fixed charge. The insulator has just enough extra anions to take the electrons of the faces' cut bonds. The insulator was melted and quenched between the faces by the learned potential PET-MAD, with every mass set to 25 u, under restraints that keep the channel whole, its back bonds free of anions, the anions apart and the film unpolarised. Then r²SCAN relaxed it for up to about eight steps at one k-point, with the channel's inner planes held, and lined up the two sides by the potentials at their atoms. The insulator's edges are medians over 6 cells of the glass alone, which PET-MAD quenched and r²SCAN relaxed. They are from PBE0 with 1/ε∞ of exact exchange, in one snapshot of PET-MAD's zero-point and 300 K vibrations. The channel's edges are HSE06's at r²SCAN's lattice, with the valence edge raised as spin–orbit coupling raises r²SCAN's. The code is our DFT code, but for the channel's lattice and spin–orbit shift and the glass's ε∞, which are VASP's.", "check_against_measurements": {"summary": "This method failed its check, against internal photoemission from one group on 12 channels and photoemission from seven groups on silicon. Between channels, a change in the insulator's conduction edge over the channel's valence edge was 0.68 eV off (root mean square), where 0.5 was allowed and predicting no change gives 0.70. A change of insulator was 0.69 eV off for electrons, against 0.64, and 0.87 for holes, against 0.92. Without silica, both were about twice as far off as predicting no change. Against internal photoemission, the conduction edges of insulators other than silica lay 0.5 eV too low on silicon, on average, and 0.5 eV too high on germanium. Barriers for holes were 0.7 eV too high on average, and Al₂O₃'s and HfO₂'s on silicon 0.9 to 2.3 eV too high. Nine of the alloy channels weren't compared, SiGe among them. The channel's gap, which the barrier for electrons subtracts, is unchecked, as are the density, the permittivity and the bonds.", "properties": {}}, "known_limit": "Where our DFT code holds a lanthanide's 4f shell in the core, it uses pslibrary's PAW files with an added f projector. That projector was set by agreement with VASP, so a repeat in VASP isn't wholly independent.", "caveats": ["The potential feels no long-range field, and it sets where the ions near the interface end up, and so the interface's dipole. Melting eight pairs again in r²SCAN moved their mean barriers by up to 0.7 eV, and the standard errors leave that out.", "A stack has a gap if r²SCAN gives it over 0.3 eV at its one k-point. The others are averaged in, and the mean is unsound if they are the majority.", "The learned potential treated Pr as La. DFT has Pr with its 4f shell in the core, so the edges leave out any 4f levels.", "By our own rule, a cell is partly crystallised if its cations' strongest Bragg peak is over half a perfect crystal's. Glassy ones have 0.15 to 0.4 of it, and some lie between.", "The hybrid's gaps of these glasses can miss those of real films by about 2 eV either way. Silica's is 9.9 eV against a measured 8.9 (Afanas'ev and Stesmans, 2000)."], "why_null": "On silicon, melts by this potential put the conduction edges of Al₂O₃, AlN and ZrO₂ 0.9 to 1.7 eV below those from internal photoemission, so such melts' barriers are left null where the cations are mostly Al or mostly Zr.", "against_photoemission": "This very pair wasn't compared. In the check's Al₂O₃ on Si, the insulator's conduction edge over the channel's valence edge is 1.37 eV below the median of 4 series of measurements (whose values span 0.6 eV), and the barrier for holes is 1.87 eV above the median of 6 series of measurements (whose values span 1.0 eV). This design may miss by another amount.", "this_stack": {"electron_barrier_ev": null, "hole_barrier_ev": null, "r2scan_gap_at_one_k_point_ev": 1.142}, "mean_of_all_stacks": {"electron_barrier_ev": null, "hole_barrier_ev": null, "percent_with_a_gap": 100.0}, "partly_crystallised": false, "strongest_bragg_peak_of_the_cations": 0.185, "mean_atom_of_the_channel_faces": {"bonds_to_insulator_anions": 2.0, "bonds_to_insulator_cations": 0.0, "bonds_along_the_face": 0.0, "share_with_under_four_bonds": 0.0}, "largest_force_left_ev_angstrom": 0.152, "quench_ps": 14.1, "structure_from_learned_potential": {"lattice_angstrom": [[10.88, 0.0, 0.0], [0.0, 10.88, 0.0], [0.0, 0.0, 31.217]], "sites_fractional": [["Si", 0.9538, 0.9777, 0.4434], ["Si", 0.2732, 0.2589, 0.4416], ["Si", 0.0198, 0.5102, 0.4346], ["Si", 0.235, 0.7093, 0.4436], ["Si", 0.5197, 0.0076, 0.4312], ["Si", 0.7165, 0.2269, 0.4337], ["Si", 0.4707, 0.4779, 0.4368], ["Si", 0.7641, 0.7594, 0.4242], ["Si", 0.1299, 0.3648, 0.3949], ["Si", 0.3729, 0.1219, 0.3934], ["Si", 0.1257, 0.8755, 0.4038], ["Si", 0.3682, 0.619, 0.3922], ["Si", 0.6172, 0.3755, 0.3924], ["Si", 0.8717, 0.1248, 0.3944], ["Si", 0.6223, 0.8724, 0.3858], ["Si", 0.8818, 0.6154, 0.3885], ["Si", 0.9996, 0.2477, 0.3505], ["Si", 0.2441, 0.9952, 0.3524], ["Si", 0.0065, 0.7551, 0.3508], ["Si", 0.246, 0.4941, 0.3486], ["Si", 0.4955, 0.2478, 0.3485], ["Si", 0.7516, 0.0025, 0.3472], ["Si", 0.4933, 0.7437, 0.3478], ["Si", 0.7469, 0.4961, 0.3483], ["Si", 0.125, 0.125, 0.3049], ["Si", 0.375, 0.375, 0.3049], ["Si", 0.125, 0.625, 0.3049], ["Si", 0.375, 0.875, 0.3049], ["Si", 0.625, 0.125, 0.3049], ["Si", 0.875, 0.375, 0.3049], ["Si", 0.625, 0.625, 0.3049], ["Si", 0.875, 0.875, 0.3049], ["Si", 0.0, 0.0, 0.2614], ["Si", 0.25, 0.25, 0.2614], ["Si", 0.0, 0.5, 0.2614], ["Si", 0.25, 0.75, 0.2614], ["Si", 0.5, 0.0, 0.2614], ["Si", 0.75, 0.25, 0.2614], ["Si", 0.5, 0.5, 0.2614], ["Si", 0.75, 0.75, 0.2614], ["Si", 0.125, 0.375, 0.2178], ["Si", 0.375, 0.125, 0.2178], ["Si", 0.125, 0.875, 0.2178], ["Si", 0.375, 0.625, 0.2178], ["Si", 0.625, 0.375, 0.2178], ["Si", 0.875, 0.125, 0.2178], ["Si", 0.625, 0.875, 0.2178], ["Si", 0.875, 0.625, 0.2178], ["Si", 0.0, 0.25, 0.1743], ["Si", 0.25, 0.0, 0.1743], ["Si", 0.0, 0.75, 0.1743], ["Si", 0.25, 0.5, 0.1743], ["Si", 0.5, 0.25, 0.1743], ["Si", 0.75, 0.0, 0.1743], ["Si", 0.5, 0.75, 0.1743], ["Si", 0.75, 0.5, 0.1743], ["Si", 0.125, 0.125, 0.1307], ["Si", 0.375, 0.375, 0.1307], ["Si", 0.125, 0.625, 0.1307], ["Si", 0.375, 0.875, 0.1307], ["Si", 0.625, 0.125, 0.1307], ["Si", 0.875, 0.375, 0.1307], ["Si", 0.625, 0.625, 0.1307], ["Si", 0.875, 0.875, 0.1307], ["Si", 0.0047, 0.9975, 0.0876], ["Si", 0.2462, 0.2521, 0.0883], ["Si", 0.006, 0.4962, 0.0873], ["Si", 0.2521, 0.7471, 0.0848], ["Si", 0.5044, 0.9989, 0.0883], ["Si", 0.7469, 0.2503, 0.0859], ["Si", 0.5039, 0.5017, 0.0858], ["Si", 0.7497, 0.7467, 0.0877], ["Si", 0.1279, 0.3717, 0.0409], ["Si", 0.3787, 0.1306, 0.0491], ["Si", 0.1256, 0.8742, 0.0414], ["Si", 0.3846, 0.6255, 0.0396], ["Si", 0.6272, 0.3805, 0.0401], ["Si", 0.878, 0.121, 0.0456], ["Si", 0.6298, 0.8756, 0.0441], ["Si", 0.8789, 0.6212, 0.0465], ["Si", 0.9757, 0.2611, 0.0], ["Si", 0.2684, 0.0006, 0.0047], ["Si", 0.9814, 0.757, 0.0008], ["Si", 0.2809, 0.4733, 0.9992], ["Si", 0.4808, 0.2632, 0.0021], ["Si", 0.7835, 0.9708, 0.003], ["Si", 0.4844, 0.7862, 0.9981], ["Si", 0.782, 0.4852, 0.999], ["Al", 0.5955, 0.7446, 0.8979], ["O", 0.7453, 0.7976, 0.8867], ["O", 0.2344, 0.5268, 0.9536], ["O", 0.2628, 0.4895, 0.6514], ["Pr", 0.6227, 0.475, 0.6811], ["Al", 0.8286, 0.015, 0.5345], ["O", 0.281, 0.1862, 0.7925], ["O", 0.0297, 0.5216, 0.7235], ["Al", 0.3962, 0.9905, 0.6964], ["O", 0.7903, 0.6286, 0.8116], ["Al", 0.7841, 0.7686, 0.7839], ["O", 0.8771, 0.2149, 0.7925], ["Al", 0.486, 0.1095, 0.8493], ["O", 0.2687, 0.489, 0.7528], ["O", 0.8764, 0.7395, 0.7375], ["O", 0.1787, 0.6622, 0.8162], ["O", 0.4008, 0.766, 0.7722], ["O", 0.2125, 0.7646, 0.9004], ["O", 0.6762, 0.9446, 0.5255], ["O", 0.735, 0.2866, 0.4814], ["Al", 0.6581, 0.7875, 0.5126], ["Pr", 0.2263, 0.2535, 0.9148], ["Al", 0.243, 0.7629, 0.7778], ["Al", 0.4884, 0.484, 0.8673], ["O", 0.4835, 0.1266, 0.6921], ["O", 0.1556, 0.3374, 0.5824], ["O", 0.8799, 0.8623, 0.9889], ["O", 0.5952, 0.569, 0.6122], ["O", 0.2954, 0.7428, 0.6076], ["O", 0.6625, 0.7189, 0.6992], ["O", 0.3662, 0.3525, 0.9823], ["O", 0.0118, 0.2629, 0.874], ["O", 0.1538, 0.7576, 0.7321], ["O", 0.8269, 0.5401, 0.6751], ["O", 0.7088, 0.0005, 0.6631], ["Al", 0.5155, 0.0026, 0.5258], ["O", 0.2425, 0.0672, 0.9586], ["O", 0.5621, 0.0368, 0.8915], ["Al", 0.0357, 0.4485, 0.5844], ["O", 0.3228, 0.4551, 0.8533], ["Pr", 0.31, 0.1992, 0.5556], ["O", 0.0334, 0.1091, 0.6607], ["O", 0.5329, 0.1822, 0.9636], ["O", 0.5855, 0.212, 0.8228], ["O", 0.7557, 0.2152, 0.9028], ["O", 0.2379, 0.2031, 0.4879], ["Al", 0.7776, 0.265, 0.7429], ["O", 0.5267, 0.781, 0.9481], ["O", 0.7168, 0.4104, 0.7549], ["O", 0.5191, 0.1636, 0.5295], ["O", 0.5176, 0.8894, 0.7039], ["Al", 0.5244, 0.7435, 0.732], ["O", 0.3968, 0.9802, 0.5637], ["O", 0.5512, 0.4848, 0.8138], ["O", 0.3191, 0.9535, 0.6496], ["O", 0.115, 0.588, 0.5857], ["O", 0.0824, 0.541, 0.8846], ["Al", 0.9452, 0.321, 0.8281], ["O", 0.4419, 0.9969, 0.8092], ["O", 0.8616, 0.8586, 0.4437], ["O", 0.4842, 0.8043, 0.8626], ["O", 0.92, 0.0229, 0.886], ["Al", 0.4199, 0.6293, 0.5176], ["O", 0.7604, 0.5557, 0.9551], ["O", 0.3831, 0.527, 0.5639], ["O", 0.4306, 0.3676, 0.7047], ["Pr", 0.3656, 0.9276, 0.9118], ["O", 0.936, 0.0219, 0.4928], ["Al", 0.3398, 0.5054, 0.7024], ["Al", 0.8632, 0.8922, 0.8649], ["Al", 0.6685, 0.296, 0.8634], ["O", 0.7603, 0.7655, 0.6317], ["Al", 0.2863, 0.0284, 0.7893], ["O", 0.022, 0.6858, 0.9571], ["O", 0.8964, 0.5045, 0.567], ["O", 0.4769, 0.9424, 0.4757], ["Al", 0.8692, 0.054, 0.7762], ["Pr", 0.4205, 0.3316, 0.7829], ["O", 0.5105, 0.5394, 0.4824], ["Al", 0.5225, 0.4511, 0.5843], ["Pr", 0.8502, 0.1275, 0.6247], ["O", 0.9836, 0.7375, 0.6674], ["O", 0.4548, 0.6136, 0.7065], ["O", 0.3047, 0.706, 0.4897], ["O", 0.1178, 0.6164, 0.4495], ["Pr", 0.9416, 0.7299, 0.5875], ["O", 0.9519, 0.4559, 0.4756], ["O", 0.7333, 0.0996, 0.7466], ["Pr", 0.125, 0.9229, 0.6797], ["Al", 0.4974, 0.843, 0.8098], ["Al", 0.4258, 0.2576, 0.663], ["O", 0.697, 0.7052, 0.4674], ["O", 0.6248, 0.1107, 0.4446], ["Al", 0.6333, 0.7136, 0.5921], ["Al", 0.6447, 0.105, 0.6992], ["Al", 0.1748, 0.5126, 0.8393], ["O", 0.1468, 0.3005, 0.7107], ["O", 0.3748, 0.3689, 0.4512], ["Al", 0.9169, 0.1672, 0.9066], ["O", 0.0162, 0.3898, 0.6399], ["O", 0.3704, 0.8896, 0.9907], ["Al", 0.1277, 0.4166, 0.7507], ["Al", 0.6578, 0.2432, 0.5293], ["O", 0.0013, 0.0518, 0.7427], ["O", 0.7737, 0.1579, 0.5557], ["Al", 0.6354, 0.8535, 0.6626], ["O", 0.627, 0.3905, 0.5483], ["O", 0.0732, 0.411, 0.805], ["O", 0.3406, 0.1275, 0.8768], ["O", 0.2783, 0.9864, 0.7341], ["Al", 0.0206, 0.6814, 0.7205], ["O", 0.7931, 0.3973, 0.8423], ["O", 0.5281, 0.7319, 0.5408], ["O", 0.9775, 0.7788, 0.861], ["O", 0.6953, 0.2548, 0.6877], ["O", 0.5889, 0.5899, 0.8897], ["Al", 0.1324, 0.786, 0.8518], ["Al", 0.1456, 0.6337, 0.9261], ["O", 0.5413, 0.8312, 0.6177], ["Al", 0.8178, 0.7019, 0.6816], ["O", 0.5027, 0.3348, 0.6221], ["Al", 0.7088, 0.4933, 0.8029], ["Al", 0.3861, 0.872, 0.6056], ["O", 0.2862, 0.2205, 0.6404], ["Al", 0.2677, 0.5891, 0.6022], ["O", 0.7402, 0.0302, 0.9592], ["O", 0.6236, 0.7941, 0.7783], ["O", 0.2073, 0.894, 0.8141], ["Pr", 0.7732, 0.5071, 0.5063], ["Al", 0.6434, 0.1198, 0.93], ["Pr", 0.8516, 0.6018, 0.8915], ["Al", 0.9413, 0.4361, 0.6861], ["O", 0.0107, 0.2011, 0.9535], ["O", 0.5363, 0.3454, 0.8893], ["O", 0.914, 0.2946, 0.7128], ["O", 0.8996, 0.9563, 0.5815], ["O", 0.8778, 0.3709, 0.9894], ["O", 0.7539, 0.712, 0.5505], ["Al", 0.0342, 0.1826, 0.711], ["O", 0.8362, 0.9165, 0.8061], ["Al", 0.1772, 0.3388, 0.6423]]}, "structure_after_r2scan": {"lattice_angstrom": [[10.88, 0.0, 0.0], [0.0, 10.88, 0.0], [0.0, 0.0, 31.217]], "sites_fractional": [["Si", 0.9551, 0.9785, 0.442], ["Si", 0.2743, 0.2605, 0.4396], ["Si", 0.0178, 0.5131, 0.4335], ["Si", 0.2338, 0.7089, 0.4425], ["Si", 0.5217, 0.0095, 0.4307], ["Si", 0.7169, 0.2293, 0.4334], ["Si", 0.4713, 0.4783, 0.436], ["Si", 0.7671, 0.76, 0.4236], ["Si", 0.1292, 0.3667, 0.3949], ["Si", 0.3743, 0.1224, 0.3929], ["Si", 0.1271, 0.8764, 0.404], ["Si", 0.3684, 0.6198, 0.392], ["Si", 0.6186, 0.3776, 0.3921], ["Si", 0.8723, 0.1263, 0.3943], ["Si", 0.6235, 0.8723, 0.3861], ["Si", 0.8827, 0.6176, 0.3872], ["Si", 0.0002, 0.2487, 0.35], ["Si", 0.2453, 0.9957, 0.3518], ["Si", 0.0079, 0.757, 0.3502], ["Si", 0.2463, 0.4943, 0.3483], ["Si", 0.4968, 0.2487, 0.3482], ["Si", 0.7519, 0.0033, 0.3471], ["Si", 0.4938, 0.7442, 0.3476], ["Si", 0.7477, 0.4971, 0.3477], ["Si", 0.125, 0.125, 0.3049], ["Si", 0.375, 0.375, 0.3049], ["Si", 0.125, 0.625, 0.3049], ["Si", 0.375, 0.875, 0.3049], ["Si", 0.625, 0.125, 0.3049], ["Si", 0.875, 0.375, 0.3049], ["Si", 0.625, 0.625, 0.3049], ["Si", 0.875, 0.875, 0.3049], ["Si", 0.0, 0.0, 0.2614], ["Si", 0.25, 0.25, 0.2614], ["Si", 0.0, 0.5, 0.2614], ["Si", 0.25, 0.75, 0.2614], ["Si", 0.5, 0.0, 0.2614], ["Si", 0.75, 0.25, 0.2614], ["Si", 0.5, 0.5, 0.2614], ["Si", 0.75, 0.75, 0.2614], ["Si", 0.125, 0.375, 0.2178], ["Si", 0.375, 0.125, 0.2178], ["Si", 0.125, 0.875, 0.2178], ["Si", 0.375, 0.625, 0.2178], ["Si", 0.625, 0.375, 0.2178], ["Si", 0.875, 0.125, 0.2178], ["Si", 0.625, 0.875, 0.2178], ["Si", 0.875, 0.625, 0.2178], ["Si", 0.0, 0.25, 0.1743], ["Si", 0.25, 0.0, 0.1743], ["Si", 0.0, 0.75, 0.1743], ["Si", 0.25, 0.5, 0.1743], ["Si", 0.5, 0.25, 0.1743], ["Si", 0.75, 0.0, 0.1743], ["Si", 0.5, 0.75, 0.1743], ["Si", 0.75, 0.5, 0.1743], ["Si", 0.125, 0.125, 0.1307], ["Si", 0.375, 0.375, 0.1307], ["Si", 0.125, 0.625, 0.1307], ["Si", 0.375, 0.875, 0.1307], ["Si", 0.625, 0.125, 0.1307], ["Si", 0.875, 0.375, 0.1307], ["Si", 0.625, 0.625, 0.1307], ["Si", 0.875, 0.875, 0.1307], ["Si", 0.0033, 0.9983, 0.0877], ["Si", 0.2454, 0.2532, 0.0882], ["Si", 0.0039, 0.4979, 0.0869], ["Si", 0.2515, 0.7478, 0.0847], ["Si", 0.5033, 0.9996, 0.0882], ["Si", 0.7453, 0.2516, 0.0857], ["Si", 0.5033, 0.5023, 0.0854], ["Si", 0.7488, 0.7476, 0.0874], ["Si", 0.1257, 0.3728, 0.0405], ["Si", 0.3771, 0.1313, 0.0489], ["Si", 0.1227, 0.874, 0.0414], ["Si", 0.3831, 0.6264, 0.0387], ["Si", 0.6249, 0.3811, 0.039], ["Si", 0.8765, 0.1221, 0.0458], ["Si", 0.6286, 0.8775, 0.0434], ["Si", 0.8765, 0.6221, 0.0455], ["Si", 0.9729, 0.2624, 0.0], ["Si", 0.2652, 0.0005, 0.0056], ["Si", 0.9771, 0.76, 0.0002], ["Si", 0.2767, 0.4751, 0.9985], ["Si", 0.4763, 0.2641, 0.0013], ["Si", 0.7815, 0.9748, 0.0023], ["Si", 0.4828, 0.7885, 0.9977], ["Si", 0.7802, 0.4862, 0.9978], ["Al", 0.5939, 0.754, 0.8967], ["O", 0.744, 0.8067, 0.8855], ["O", 0.2298, 0.5292, 0.9527], ["O", 0.2655, 0.492, 0.6502], ["Pr", 0.621, 0.4799, 0.6804], ["Al", 0.8305, 0.0173, 0.5329], ["O", 0.2777, 0.1921, 0.793], ["O", 0.0288, 0.525, 0.7216], ["Al", 0.3929, 0.9944, 0.6955], ["O", 0.7898, 0.635, 0.8109], ["Al", 0.7821, 0.7739, 0.7827], ["O", 0.8797, 0.2226, 0.7906], ["Al", 0.4789, 0.113, 0.8487], ["O", 0.2653, 0.4946, 0.7515], ["O", 0.8737, 0.7422, 0.7362], ["O", 0.1763, 0.6683, 0.8158], ["O", 0.3982, 0.7702, 0.7713], ["O", 0.2115, 0.7699, 0.9], ["O", 0.6772, 0.9468, 0.5247], ["O", 0.732, 0.2913, 0.4813], ["Al", 0.6595, 0.7896, 0.5114], ["Pr", 0.2173, 0.248, 0.9173], ["Al", 0.2407, 0.7681, 0.7774], ["Al", 0.4889, 0.495, 0.8663], ["O", 0.4821, 0.1288, 0.6905], ["O", 0.1573, 0.3404, 0.5796], ["O", 0.8761, 0.8652, 0.9874], ["O", 0.5963, 0.5759, 0.612], ["O", 0.2988, 0.7447, 0.6059], ["O", 0.6608, 0.7227, 0.6982], ["O", 0.3606, 0.3528, 0.981], ["O", 0.0086, 0.2708, 0.8742], ["O", 0.1499, 0.7631, 0.7321], ["O", 0.8259, 0.5445, 0.6725], ["O", 0.706, 0.0039, 0.6638], ["Al", 0.5152, 0.0048, 0.5256], ["O", 0.2379, 0.066, 0.9591], ["O", 0.559, 0.0412, 0.8904], ["Al", 0.0373, 0.4523, 0.582], ["O", 0.323, 0.4644, 0.8504], ["Pr", 0.306, 0.1955, 0.5532], ["O", 0.0339, 0.1147, 0.6587], ["O", 0.5265, 0.1838, 0.9621], ["O", 0.5755, 0.2204, 0.8228], ["O", 0.7506, 0.2195, 0.9013], ["O", 0.2372, 0.2032, 0.4858], ["Al", 0.7764, 0.2732, 0.741], ["O", 0.5239, 0.7866, 0.947], ["O", 0.7174, 0.4192, 0.7533], ["O", 0.5191, 0.1661, 0.531], ["O", 0.5113, 0.8896, 0.7023], ["Al", 0.5224, 0.7463, 0.7313], ["O", 0.3932, 0.9835, 0.5628], ["O", 0.5521, 0.4899, 0.813], ["O", 0.3136, 0.956, 0.6491], ["O", 0.1165, 0.592, 0.5847], ["O", 0.0776, 0.5494, 0.8834], ["Al", 0.944, 0.327, 0.8278], ["O", 0.4403, 0.0026, 0.8071], ["O", 0.8636, 0.8584, 0.4443], ["O", 0.4808, 0.8117, 0.8617], ["O", 0.9182, 0.0325, 0.8828], ["Al", 0.4207, 0.6312, 0.5165], ["O", 0.762, 0.5563, 0.9534], ["O", 0.3852, 0.5289, 0.5631], ["O", 0.4302, 0.3701, 0.7059], ["Pr", 0.3646, 0.9303, 0.9131], ["O", 0.938, 0.0263, 0.4914], ["Al", 0.3395, 0.5079, 0.7017], ["Al", 0.8618, 0.8998, 0.8633], ["Al", 0.6628, 0.3033, 0.8629], ["O", 0.7592, 0.7716, 0.631], ["Al", 0.2837, 0.0349, 0.7892], ["O", 0.0177, 0.6916, 0.9557], ["O", 0.8979, 0.5113, 0.5655], ["O", 0.4776, 0.9457, 0.4754], ["Al", 0.8681, 0.0612, 0.7754], ["Pr", 0.4145, 0.3428, 0.7836], ["O", 0.5125, 0.5398, 0.4819], ["Al", 0.5246, 0.4562, 0.5845], ["Pr", 0.8473, 0.1179, 0.6238], ["O", 0.9836, 0.7442, 0.6663], ["O", 0.4567, 0.6139, 0.7065], ["O", 0.3051, 0.7071, 0.4886], ["O", 0.1152, 0.6185, 0.4503], ["Pr", 0.9405, 0.7287, 0.5871], ["O", 0.9434, 0.4596, 0.4733], ["O", 0.7328, 0.1079, 0.7459], ["Pr", 0.1226, 0.9288, 0.6817], ["Al", 0.4947, 0.8488, 0.8088], ["Al", 0.4273, 0.2633, 0.663], ["O", 0.7011, 0.7035, 0.467], ["O", 0.6257, 0.1129, 0.4448], ["Al", 0.633, 0.7197, 0.591], ["Al", 0.6424, 0.1118, 0.699], ["Al", 0.1722, 0.5187, 0.8388], ["O", 0.1458, 0.3019, 0.7113], ["O", 0.3751, 0.3699, 0.4505], ["Al", 0.9119, 0.1737, 0.906], ["O", 0.0205, 0.3964, 0.6381], ["O", 0.3679, 0.8912, 0.9899], ["Al", 0.1252, 0.4204, 0.7498], ["Al", 0.6581, 0.246, 0.5294], ["O", 0.9974, 0.0554, 0.7403], ["O", 0.7757, 0.1594, 0.555], ["Al", 0.6325, 0.8572, 0.6622], ["O", 0.6289, 0.3926, 0.5491], ["O", 0.0707, 0.4179, 0.8043], ["O", 0.3337, 0.1234, 0.8768], ["O", 0.2756, 0.993, 0.7336], ["Al", 0.0185, 0.6852, 0.7195], ["O", 0.7913, 0.4027, 0.8414], ["O", 0.5295, 0.7339, 0.5396], ["O", 0.9759, 0.7868, 0.86], ["O", 0.6906, 0.2619, 0.6872], ["O", 0.5941, 0.5999, 0.8871], ["Al", 0.1311, 0.7921, 0.8514], ["Al", 0.1422, 0.6385, 0.9256], ["O", 0.5412, 0.8386, 0.6162], ["Al", 0.8159, 0.706, 0.6805], ["O", 0.5086, 0.3459, 0.6246], ["Al", 0.7091, 0.4994, 0.8021], ["Al", 0.3839, 0.8762, 0.6052], ["O", 0.2907, 0.2274, 0.638], ["Al", 0.2694, 0.5921, 0.601], ["O", 0.7395, 0.0377, 0.9586], ["O", 0.6213, 0.7985, 0.7772], ["O", 0.2048, 0.8995, 0.8132], ["Pr", 0.7681, 0.5099, 0.506], ["Al", 0.6397, 0.1236, 0.9292], ["Pr", 0.8487, 0.6117, 0.8901], ["Al", 0.9409, 0.4411, 0.6834], ["O", 0.0072, 0.202, 0.953], ["O", 0.5349, 0.3578, 0.8895], ["O", 0.9112, 0.2997, 0.7098], ["O", 0.9024, 0.955, 0.5794], ["O", 0.8741, 0.3701, 0.9881], ["O", 0.7539, 0.7149, 0.5499], ["Al", 0.0309, 0.1878, 0.7093], ["O", 0.8339, 0.9221, 0.8043], ["Al", 0.1796, 0.3429, 0.6389]]}, "definitions": "The barrier for holes is the channel's valence edge less the insulator's, and that for electrons is the insulator's conduction edge less the channel's. By our own rule, the glass's valence edge passes over one filled level for every 20 anions, which in oxides usually puts it 0.2 to 0.7 eV under the highest, and with nitrogen can put it further. Its conduction edge passes over up to as many empty levels that are spread over fewer than ten atoms.", "run_times": ["r²SCAN and HSE06 on the channel's crystal in our DFT code (8 atoms): 26 s on 16 vCPUs (Intel Xeon).", "melt, quench and vibrations of the glass with PET-MAD, 6 runs (115 atoms): 1,001 to 2,831 s each on 4 vCPUs (AMD EPYC, Intel Xeon).", "r²SCAN relaxation of the glass in our DFT code, 6 runs (115 atoms): 110 to 371 s each on 16 vCPUs (AMD EPYC, Intel Xeon).", "levels of the glass in our DFT code, once with HSE06 and twice with dielectric-dependent PBE0, 6 runs (115 atoms): 184 to 453 s each on 16 vCPUs (AMD EPYC, Intel Xeon).", "melt and quench of the insulator on the channel with PET-MAD, 10 runs (229 atoms): 848 to 2,642 s each on 16 vCPUs (AMD EPYC).", "r²SCAN relaxation of the stack in our DFT code, 10 runs (229 atoms): 116 to 246 s each on 16 vCPUs (AMD EPYC, Intel Xeon)."]}